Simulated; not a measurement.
{"formula": "NbPN3", "space_group": "Amm2", "property": "Bader charges", "method": {"name": "r²SCAN, with Bader's analysis of the density", "program": "our DFT code", "known_error": "In our tests on over 100 crystals, our DFT code's and VASP's mean charges of an element differed by 0.01 e in the median, and by about 0.3 e at most, in perchlorates, where our DFT code's match a calculation with all the electrons."}, "notes": ["Sites are numbered by element in the order of the structure's list, and are given only where an element's atoms differ by 0.05 e or more.", "A Bader charge is not an oxidation state: in a salt it's usually smaller, and in an alloy it also counts how the atoms share the space.", "Our own script averages the atoms' charges, and gives any maximum of the density on a bond between two like atoms of a non-metal or metalloid to those atoms.", "Electrons between the atoms, as in an electride, count as an atom's unless the density has a maximum there."], "values": {"mean_charges_e": {"Nb": 2.18, "P": 3.57, "N": -1.92}, "charges_of_unlike_sites_e": {"N1": -2.05, "N2": -1.85}, "mean_basin_volumes_Å3": {"Nb": 12.2, "P": 3.7, "N": 16.7}}, "structure": {"cell": {"a": 2.805, "b": 5.462, "c": 9.004}, "sites": [["Nb", "2a", 0, 0, 0], ["P", "2b", 0.5, 0, 0.3355], ["N", "2a", 0, 0, 0.2287], ["N", "4e", 0.5, 0.2484, 0.4304]], "relaxed_in": "r²SCAN", "starting_structure": "a calculated one from the Alexandria database"}, "ground_state": {"method": "r²SCAN", "program": "our DFT code", "energy_above_hull_meV_per_atom": 61, "magnetic_order": "none"}, "notes_on_the_results": {"notes": ["The basins leave out 5% of the cell, where the density is under 0.001 electrons per bohr³."]}, "run_times": {"this_property": ["Our DFT code, r²SCAN single point with Bader charges (5 atoms, 1,248 k-points): 32 s on 4 vCPUs (Intel Xeon)."]}}